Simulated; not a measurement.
{"formula": "FeRh4", "space_group": "C2/m", "property": "magnetocrystalline anisotropy and orbital moments", "method": {"name": "r²SCAN with spin–orbit coupling, in the projected form, by second variation, summed by tetrahedra", "program": "dft", "known_error": "On 20 ferromagnetic metals in our tests, given their measured structures and orders, it had the measured easy direction for 16 and the anisotropy constant within a factor of two for 10, but another order can reverse its sign. r²SCAN has no unique form for spins that can tilt. On 60 random magnets with small cells, in the DFT code but with smearing, older PAW data and coarser k-meshes, the spin–orbit part in its multicollinear form, which we trust less, differed from the projected form's by a median of 21%, and had the other sign for 6. In the projected form, second variation came within 10% of self-consistent runs for 56 of the 58 of those that had both."}, "notes": ["The anisotropy is for 0 K, and includes the dipolar energy. We haven't tested the orbital moments against measurements.", "An element's sites are numbered as they come in the structure.", "The remaining notes are on the crystal's structure and ground state.", "r²SCAN puts the magnetic metals Cr, Fe and Co too low in energy beside many of their compounds, so one that has been made can seem unstable, most of all where that element is among its competing phases.", "r²SCAN can give a metal moments that are too large, or that the real one lacks, and can choose the wrong order."], "structure": {"cell": {"a": 8.847, "b": 2.7, "c": 6.551, "beta": 120.18}, "sites": [["Fe", "2a", 0, 0, 0], ["Rh", "4i", 0.2048, 0, 0.806], ["Rh", "4i", 0.3992, 0, 0.6011]], "relaxed_in": "r²SCAN", "starting_structure": "a calculated one from the Alexandria database"}, "values": {"anisotropy_constant_MJ_per_m3": 0.43, "anisotropy_energy_meV_per_magnetic_atom": 0.18, "easy_axis": "[−0.56 0 1]", "hard_axis": "[0.81 0 1]", "direction_is_clear_of_the_k_point_error": true, "orbital_moments_μB": {"spins along [−0.56 0 1]": {"Fe": 0.069, "Rh1": 0.018, "Rh2": 0.007}, "spins along b": {"Fe": 0.057, "Rh1": 0.014, "Rh2": -0.004}}}, "ground_state": {"method": "r²SCAN", "program": "dft", "energy_above_hull_meV_per_atom": 42, "magnetic_order": "antiferromagnetic"}, "notes_on_the_results": {"notes": ["In the calculated order, spins are parallel out to 5.40 Å, and opposed in all of the Fe–Fe pairs at 5.93 Å and in none at 6.00 Å. The real crystal's pattern can be another.", "Spin–orbit coupling is added to the collinear state by second variation. In r²SCAN the spin moments within atomic spheres are Fe ±3.31, Rh1 ±0.30, Rh2 ±0.08 μB. The magnetic atoms are taken to be those of Fe.", "The easiest direction is [−0.56 0 1]. Spins along b cost 0.180 meV per magnetic atom more, and along [0.81 0 1], the hardest, 0.267. The barrier between the first two is K = 0.43 MJ/m³, to within about 0.04 from the k-points and how they are summed.", "In meV per magnetic atom, the energy along b less that along [−0.56 0 1] is made of +0.234 from spin–orbit coupling in second variation with smearing, +0.035 from removing the smearing and −0.089 from the dipolar fields between the atoms (without a sample's shape). Half the change in each element's spin–orbit energy is Fe +0.010, Rh +0.207. That splits what two elements cause together equally between them, and would add up to the first part if second order were exact.", "Orbital moments are means over a site's atoms, projected on orthogonalised (Löwdin) atomic orbitals, in second variation, and positive where parallel to the atom's spin.", "The dipolar part is summed over the spin density of the run without spin–orbit coupling. It leaves out each atom's field on itself, taking an atom to be all the points that lie nearest to it.", "In its projected form, r²SCAN sees the spin density only along the direction that is being tested, so a tilt of the spins away from that direction has no exchange field.", "The finest k-mesh has 10,935 points. The directions' energies are summed on it by tetrahedra, which have no smearing but converge more slowly with the k-mesh. The density, the spin and orbital moments and the elements' shares have a Gaussian smearing of 0.1 eV. The PAW data and the cutoff, of 561 eV, are the defaults of the DFT code."]}, "run_times": {"this_property": ["r²SCAN single point (10 atoms, 405 k-points, spin-polarised): 13 s on 8 vCPUs (Intel Xeon).", "NumPy and SciPy, dipolar sum over the spin density: 2 s on 8 vCPUs (Intel Xeon).", "r²SCAN single point with force-theorem magnetic anisotropy, continued from the converged state, 2 runs (10 atoms, 405 k-points, spin-polarised): 4.8 min (3,240-point k-mesh for the non-self-consistent bands) and 14 min (10,935-point k-mesh for the non-self-consistent bands) on 8 vCPUs (Intel Xeon).", "Together these used 2.5 vCPU-hours."]}}